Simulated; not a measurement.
{"formula": "Ag2GeO3", "space_group": "P2_12_12_1", "property": "point defect", "of": {"defect": "interstitial H"}, "method": {"name": "HSE06 supercell at one k-point, with the atoms held where r²SCAN left them after a search in PBEsol, and corrected for its size", "program": "VASP 6.6.1, with our DFT code for the band gap and the permittivities, and pydefect 0.10.1 for the correction", "known_error": "Hydrogen's levels were 0.09 eV from measured ones on average in eight semiconductors."}, "notes": ["Charges from +1 to −1 were calculated, in a supercell of 96 atoms whose images lie 11.6 Å apart. There, at one mean-value k-point, away from Γ, VASP relaxed 13 defect structures with PBEsol, and then, with r²SCAN, the best at each charge that the defect held. A relaxation stops, often at its first step in the second functional, once it is predicted to gain under 4 meV more in the first or 8 meV in the second, and that gain is counted. One that runs out of steps may have up to 50 meV left. The size correction (after Kumagai and Oba) uses a static permittivity of 9.2 to 9.7 by axis, from our DFT code's perturbation theory with r²SCAN. That functional gives this crystal a direct gap of only 0.51 eV, so the permittivity is a rough one, from a coarse k-mesh that avoids the points of high symmetry.", "Only its likeliest places were calculated, so a lower one may have been missed. Only the nearest neighbours are listed, so longer bonds may be left out.", "A shallow level's depth isn't the hybrid's own, since the model takes its mass and permittivity from the study in r²SCAN.", "The remaining notes are on the crystal's structure and ground state.", "r²SCAN puts Cu's and Ag's filled d levels too high, so such a compound's gap is typically 0.8 to 1.5 eV too narrow, and can close."], "caution": "Some of these results are doubtful; see the notes after them.", "values": {"host_band_gap_eV": 1.31, "stable_charges": [1, 0], "transition_levels": [{"charges": "+1/0", "above_valence_band_eV": 1.23, "below_conduction_band_eV": 0.09, "kind": "shallow donor"}]}, "structure": {"cell": {"a": 4.655, "b": 6.985, "c": 10.569}, "sites": [["Ag", "4a", 0.0174, 0.1039, 0.2729], ["Ag", "4a", 0.0905, 0.1292, 0.6245], ["Ge", "4a", 0.019, 0.6319, 0.5646], ["O", "4a", 0.1516, 0.9154, 0.959], ["O", "4a", 0.1945, 0.6436, 0.7107], ["O", "4a", 0.2279, 0.3282, 0.9404]], "relaxed_in": "r²SCAN", "starting_structure": "a calculated one from the Materials Project"}, "ground_state": {"method": "r²SCAN", "program": "our DFT code", "energy_above_hull_meV_per_atom": 15, "magnetic_order": "none"}, "notes_on_the_results": {"notes": ["VASP then ran HSE06 on two of the defect's structures and on the perfect cell, with the atoms held. Those are the states that were stable in r²SCAN or might become so, and the hybrid hasn't tested any other charge. The valence-band top is the perfect cell's highest level, moved by r²SCAN's step from its k-point to the true top, and the gap of 1.3 eV is HSE06's by our DFT code.", "As the Fermi level rises through the gap, the defect's charge goes from +1 to 0. (+1/0) is shallow: no deeper state of its electron was found, and a hydrogen-like model with a calculated band mass of 0.55 free-electron masses binds it by roughly 0.085 eV. No negative state was found to be stable in the gap.", "Counting from the valence-band top, the study from r²SCAN's energies, in the same gap, has (+1/0) shallow, about 0.085 eV from the conduction-band bottom by a hydrogen-like model.", "At a charge of +1, it has 1 O at 0.98 Å.", "In HSE06 some of the charge is in a band at a charge of 0, so that state is left out.", "These further numbers aren't settled. A state at a charge of 0 isn't counted, since some of the charge is in a band. If it is counted, then by HSE06's own states, at +1 and 0, (+1/0) lies 0.27 eV inside the conduction band. The energy of so spread an electron depends on the cell. At its one k-point, the perfect crystal's lowest empty level lies 0.55 eV above the conduction-band bottom, and the electron gains up to 0.10 eV by exchange with itself."]}, "run_times": {"this_property": ["Our DFT code, r²SCAN single point (24 atoms, 36 k-points): 24 s on 4 vCPUs (AMD EPYC).", "Our DFT code, HSE06 single point with band energies (24 atoms, 64 k-points, bands at 1 k-point): 2.7 min on 32 vCPUs (AMD EPYC).", "Our DFT code, r²SCAN single point with band energies (24 atoms, 64 k-points, bands at 4 k-points): 1.7 min on 4 vCPUs (Intel Xeon).", "Our DFT code, r²SCAN DFPT permittivity and Born charges with their ground state (24 atoms, 30 k-points): 5.7 min on 16 vCPUs (AMD EPYC).", "Our DFT code, r²SCAN DFPT Γ-point phonons with their ground state (24 atoms, 30 k-points): 79 min on 16 vCPUs (AMD EPYC).", "pydefect, finite-size charge corrections, 14 runs: 2 s each on 4 vCPUs (AMD EPYC), summing to 28 s.", "Its runs, timed or not, include those on the perfect crystal, and the semilocal search for the defect's structures."]}}